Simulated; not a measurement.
{"formula": "KAgNpS3", "space_group": "Cmcm", "property": "Bader charges", "method": {"name": "r²SCAN, with Bader's analysis of the density", "program": "our DFT code", "known_error": "In our tests on over 100 crystals, our DFT code's and VASP's mean charges of an element differed by 0.01 e in the median, and by about 0.3 e at most, in perchlorates, where our DFT code's match a calculation with all the electrons."}, "notes": ["A Bader charge is not an oxidation state: in a salt it's usually smaller, and in an alloy it also counts how the atoms share the space.", "Our own script averages the atoms' charges, and gives any maximum of the density on a bond between two like atoms of a non-metal or metalloid to those atoms.", "The values leave out spin–orbit coupling.", "The remaining notes are on the crystal's structure and ground state.", "A partly filled 5f shell has several states in r²SCAN, and a calculation can end in one that is up to 0.1 eV per atom above the lowest, with another gap and another ranking of the magnetic orders.", "The ground state's moments on neptunium are the spins alone, without the orbital moments that spin–orbit coupling brings. The real moments on neptunium, and their order, may be quite different, or they may vanish.", "r²SCAN puts the filled 5f levels of neptunium too high and the empty ones too low, so the real gap may be much wider than r²SCAN's.", "With spin–orbit coupling a gap in r²SCAN is usually too narrow, so it needn't be nearer the real one than the gap without.", "r²SCAN can choose the wrong magnetic order, or give one to a crystal that really has none."], "caution": "The crystal's structure or ground state is in some doubt; see the notes after the results.", "structure": {"cell": {"a": 4.104, "b": 14.027, "c": 10.491}, "sites": [["K", "4c", 0, 0.2612, 0.25], ["Ag", "4c", 0, 0.5465, 0.25], ["Np", "4a", 0, 0, 0], ["S", "4c", 0, 0.9382, 0.25], ["S", "8f", 0, 0.3743, 0.5404]], "relaxed_in": "r²SCAN", "starting_structure": "a measured one from the Crystallography Open Database"}, "values": {"mean_charges_e": {"K": 0.85, "Ag": 0.28, "Np": 2.02, "S": -1.05}, "mean_basin_volumes_Å3": {"K": 21.9, "Ag": 19.7, "Np": 19.1, "S": 30.1}}, "ground_state": {"method": "r²SCAN", "program": "our DFT code", "energy_above_hull_meV_per_atom": 0, "magnetic_order": "ferromagnetic", "kind_of_order_is_decided_in_this_method": false}, "notes_on_the_results": {"notes": ["The remaining notes are on the crystal's structure and ground state.", "The magnetic order is undecided, since the lowest states are too close to rank with confidence."]}, "run_times": {"this_property": ["Our DFT code, r²SCAN single point with Bader charges (12 atoms, 144 k-points, spin-polarised): 2.5 min on 16 vCPUs (AMD EPYC)."]}}